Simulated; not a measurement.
{"material": "amorphous Hf₇₃Sr₂₂Al₅ oxide", "family": "amorphous high-κ oxides", "design": {"base": "Hf", "second": "Sr", "second_percent": 22, "third": "Al", "third_percent": 5, "fourth": null, "fourth_percent": 0, "nitrogen": 0}, "nominal_atomic_percent": {"Al": 1.81, "Hf": 26.5, "O": 63.7, "Sr": 7.99}, "method": "The learned potential PET-MAD-S 1.6 cooled 6 melts of about 101 atoms (starting temperature 4500 K) at 98 to 99 K/ps, with its pressure corrected to DFT's, to 45% of their starting temperature, and then to 300 K in a few ps. r²SCAN+rVV10 then relaxed each glass's atoms and volume at 0 K. Springs kept the hot anions from pairing. So fast a quench leaves more disorder than a real glass has, and the composition may really crystallise or unmix. VASP then calculated the cells in r²SCAN+rVV10 at one k-point, without spin. A cell counts as relaxed if no force is over 0.15 eV/Å. A learned potential proposes how the ions follow a strain or a field, and directions in which it slides are pinned. That can leave one cell's modulus a fifth too high. The moduli are Voigt's averages, an upper bound. Neighbours are counted within 1.32 times the cation's usual distance to its three nearest anions, and their means are over the cations. The mean bond length averages each kind of bond's median. The formation energy is from the elements' crystals and molecules, whose runs had their own cutoff and k-meshes, with no correction. The electrons' responses are plain r²SCAN's. The spectrum is of independent electrons on a finer mesh, with the empty bands raised by HSE06's shift. Tauc's line is fitted where α is 30,000 to 200,000 per cm, and no gap is given where it ends well below the cells' lowest transitions. The index is at 633 nm, from ε∞ in a finite field, with that spectrum's dispersion.", "check_against_measurements": {"summary": "Against measurements on dense films and bulk glasses of oxides and oxynitrides, this method's mean error, and its root-mean-square error in a change, were: density 1% low and 5% (45 cases); Young's modulus 18% low and 21% (29 cases); index 1% high and 3% (34 cases); dielectric constant κ 3% low and 37% (76 cases); Tauc gap 13% low and 23% (31 cases, and 1 with no value). Over amorphous materials of all sorts, they were 1% high and 2% for 50 bond lengths, and 1% high and 13% for 53 coordination numbers. No formation energy or thermal conductivity was compared.", "properties": {"density": {"bar": "met", "least_change_taken_as_resolved": "12%"}, "Young's modulus": {"bar": "missed, with an error in a change of 21% (23% among films), against a bar of 11% and 64% for predicting no change", "least_change_taken_as_resolved": "26%"}, "refractive index": {"bar": "missed, with an error in a change of 4.1% among films, against a bar of 3.5% and 19% for predicting no change", "least_change_taken_as_resolved": "7%"}, "dielectric constant κ": {"bar": "missed, with an error in a change of 37% (45% among films), against a bar of 15% and 90% for predicting no change", "least_change_taken_as_resolved": "57%"}, "Tauc gap": {"bar": "missed, with an error in a change of 23%, against a bar of 9% and 39% for predicting no change", "least_change_taken_as_resolved": "26%"}, "mean bond length": {"bar": "missed, with an error in a change of 2.7% among films, against a bar of 2% and 22% for predicting no change", "least_change_taken_as_resolved": "4%"}, "mean coordination number": {"bar": "missed, with an error in a change of 13% (15% among films), against a bar of 10% and 69% for predicting no change", "least_change_taken_as_resolved": "17%"}}}, "density_g_per_cm3": {"mean": 7.837, "standard_error": 0.07, "cells": 6}, "youngs_modulus_gpa": {"mean": 107.501, "standard_error": 3.383, "cells": 5}, "refractive_index": {"mean": 1.972, "standard_error": 0.011, "cells": 4}, "static_dielectric_constant": {"mean": 17.485, "standard_error": 0.903, "cells": 4}, "tauc_gap_ev": {"mean": 5.576, "standard_error": 0.026, "cells": 4}, "mean_coordination": {"mean": 6.236, "standard_error": 0.066, "cells": 6}, "mean_bond_length_angstrom": {"mean": 2.206, "standard_error": 0.005, "cells": 6}, "formation_energy_ev_per_atom": {"mean": -3.637, "standard_error": 0.005, "cells": 6}, "reuss_lower_bound_on_youngs_modulus_gpa": 92.234, "neighbours": {"Al": {"O": {"number": 4.333, "median_distance_angstrom": 1.782}}, "Hf": {"O": {"number": 6.075, "median_distance_angstrom": 2.088}}, "O": {"Al": {"number": 0.135, "median_distance_angstrom": 1.782}, "Hf": {"number": 2.518, "median_distance_angstrom": 2.088}, "Sr": {"number": 0.902, "median_distance_angstrom": 2.597}}, "Sr": {"O": {"number": 7.25, "median_distance_angstrom": 2.597}}}, "spectrum": {"note": "Near and below the gap it includes the defect states that so fast a quench leaves.", "photon_energy_ev": [4.6, 5.1, 5.6, 6.1, 6.6, 7.1, 7.6, 8.1, 8.6], "epsilon_2": [0.0, 0.002, 0.052, 0.334, 1.193, 2.548, 3.983, 4.719, 4.915]}, "notes_on_the_results": {"remarks": ["Cell 3 gave no elastic constants. They came out unstable, which this method's noise can cause.", "HSE06's highest filled and lowest empty levels at Γ, which may be a defect's, lie 5.18, 5.36, 5.05, 5.23 eV apart in the cells. It puts the six levels on each side of the gap 1.09 eV further apart, on average, than r²SCAN does.", "Tauc's line is fitted to the cells' mean r²SCAN spectrum of independent electrons, raised by that much, where α is 30,000 to 200,000 cm⁻¹. α first reaches 10,000 cm⁻¹ at 5.70 eV and 100,000 cm⁻¹ at 6.40 eV.", "The cells' own indices are 1.971, 1.951, 2.001, 1.965, and those cells' mean density is 7.868 g/cm³."]}, "run_times": ["melt and quench on the learned potential PET-MAD-S 1.6 (with VASP's single points, to correct its pressure), 6 runs (99 to 102 atoms): 6,106 to 14,459 s each on 4 vCPUs (AMD EPYC).", "r²SCAN+rVV10 relaxation in VASP, 6 runs (99 to 102 atoms): 452 to 4,365 s each on 16 vCPUs (AMD EPYC, Intel Xeon).", "r²SCAN response to a field in VASP, 4 runs (99 to 102 atoms): 1,692 to 2,091 s each on 16 vCPUs (AMD EPYC).", "r²SCAN+rVV10 force constants in VASP, 4 runs (99 to 102 atoms): 936 to 2,109 s each on 16 vCPUs (AMD EPYC, Intel Xeon).", "r²SCAN+rVV10 elastic constants in VASP, 5 runs (99 to 102 atoms): 1,447 to 2,730 s each on 16 vCPUs (AMD EPYC).", "HSE06 levels in VASP, 4 runs (99 to 102 atoms): 351 to 471 s each on 16 vCPUs (AMD EPYC).", "r²SCAN optical spectrum in VASP, 4 runs (99 to 102 atoms): 690 to 876 s each on 16 vCPUs (AMD EPYC).", "r²SCAN+rVV10 elastic constants in VASP, with no result: 2,221 s on 16 vCPUs (AMD EPYC)."]}